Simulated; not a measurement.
{"formula": "CaIr6Si4", "space_group": "P-6m2", "property": "orbital make-up of the electronic states", "method": {"name": "r²SCAN, with Löwdin's projections of the states", "program": "our DFT code", "known_error": "In our tests on 61 crystals, our DFT code and VASP agreed within 0.05 eV on a centre and 1 point on a share nine times in ten, but another choice of orbitals often changes a share by 10 to 60% of itself, and typically moves a centre by 0.1 eV, or by 0.3 for an early metal's d and 0.7 for a metal's p."}, "notes": ["Our DFT code projects the states on free atoms' orbitals, made orthogonal by Löwdin's method, and our own script averages over energy, so counts and shares are approximate.", "A shell's centre is the mean energy of the middle 80% of its filled states, over all its element's atoms, and its marks are the means around their 10% and 90% points. Its count includes its share of the bonds, so a formally empty shell has one too.", "Energies are from the Fermi level, and states are counted down to −12 eV, or −17 for Si 3p. A shell may have gaps between its marks, so its centre is a mean and needn't be a level. Weight in a distant band can pull a mark far out, and the centre too.", "Densities of states are of both spins, and are converged to about 5%, except beside narrow peaks and in dips. Those at the Fermi level are averaged over about 0.1 eV, so beside a steep edge they take in its tail.", "The rest of the states lies in shells that aren't named, such as most elements' outer s, or in no orbital, as between the atoms. Most metals' empty p shells aren't projected on, so their neighbours' counts and shares take in part of that weight.", "The empty d shell of Ca is projected on for the shares, and not for the counts.", "The d shell of Ca is wide enough to take in part of the neighbours' states, so its weight at the Fermi level can be too high.", "These states are calculated without spin–orbit coupling, which would split Ir 5d."], "values": {"filled_shells": {"Ir 5d": {"electrons_per_atom": 8.1, "centre_eV": -3.41, "lower_mark_eV": -6.4, "upper_mark_eV": -1.2}, "Si 3p": {"electrons_per_atom": 2.8, "centre_eV": -4.86, "lower_mark_eV": -8.0, "upper_mark_eV": -1.6}}, "states_at_the_fermi_level_per_eV_per_atom": 0.28, "mean_states_per_eV_per_atom_in_ranges_from_the_fermi_level": {"−1.5 to 0 eV": 0.58, "−0.3 to 0 eV": 0.31, "0 to 0.3 eV": 0.31, "0 to 1.5 eV": 0.32}, "shares_at_the_fermi_level_percent": {"Ir 5d": 64, "Si 3p": 16, "Ca 3d": 6, "the rest": 13}, "states_at_the_fermi_level_per_eV_per_atom_of_its_element": {"Ca 3d": 0.18, "Ir 5d": 0.33, "Si 3p": 0.13}}, "structure": {"cell": {"a": 7.002, "c": 3.798}, "sites": [["Ca", "1a", 0, 0, 0], ["Ir", "3j", 0.5332, 0.4668, 0], ["Ir", "3k", 0.1989, 0.8011, 0.5], ["Si", "1c", "1/3", "2/3", 0], ["Si", "3k", 0.8038, 0.1962, 0.5]], "relaxed_in": "r²SCAN", "starting_structure": "a calculated one from the Alexandria database"}, "ground_state": {"method": "r²SCAN", "program": "our DFT code", "energy_above_hull_meV_per_atom": 6, "magnetic_order": "none"}, "notes_on_the_results": {"notes": ["Within 1.5 eV of the Fermi level the density of states, per eV and atom and averaged over about 0.1 eV, is highest (1.26) at the lower end of that range. Within 1.5 eV of the Fermi level it is lowest (0.26) at −0.60 eV."]}, "run_times": {"this_property": ["Our DFT code, r²SCAN single point with density of states, 2 runs (11 atoms, 324 k-points, 2,057-point k-mesh for the density of states): 20 to 24 s each on 16 vCPUs (AMD EPYC).", "Of these, the runs added for the analysis of the shells (methods run: r²SCAN) used 6.4 vCPU-minutes.", "Of these, the runs added for the analysis of the Fermi level (methods run: r²SCAN) used 5.3 vCPU-minutes.", "A calculation may also rest on runs that weren't added for it."]}}